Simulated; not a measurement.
{"formula": "SrCuSn", "space_group": "P-6m2", "property": "Mössbauer parameters", "of": {"nucleus": "119Sn"}, "method": {"name": "r²SCAN", "program": "dft", "known_error": "In our tests its isomer shifts missed 27 measured ones by 0.12 mm/s on average, and its splittings were typically a quarter off, and too large for tin(II)."}, "notes": ["The parameters are for atoms at rest. Velocities are for the γ ray of 23.87 keV. The splitting has the sign of eQVzz, for the excited level's tabulated quadrupole moment Q of −132 mb (Stone, IAEA, INDC(NDS)-0833, 2021).", "The isomer shift is against CaSnO₃ or SnO₂, from the density at the nucleus by a straight line that is fitted to the measured shifts of 27 sites. How well it ranks similar crystals hasn't been tested.", "Spin–orbit coupling is left out, which can move the gradients at and beside Sn. In our tests it moved some heavy elements' by next to nothing, and Bi's in Bi₂Se₃ by over half."], "values": {"sites": {"Sn": {"isomer_shift_mm_per_s": 1.92, "quadrupole_splitting_mm_per_s": -1.16, "Vzz_1e21_V_per_m2": 13.9, "asymmetry": 0, "Vzz_axis": "along c"}}}, "structure": {"cell": {"a": 4.581, "c": 4.344}, "sites": [["Sr", "1a", 0, 0, 0], ["Cu", "1d", "1/3", "2/3", 0.5], ["Sn", "1f", "2/3", "1/3", 0.5]], "relaxed_in": "r²SCAN", "starting_structure": "a guess, made by putting other elements into a known structure and scaling its cell"}, "ground_state": {"method": "r²SCAN", "program": "dft", "energy_above_hull_meV_per_atom": 83, "magnetic_order": "none"}, "notes_on_the_results": {"notes": ["By Löwdin's projections, Sn's valence shell holds 1.39 s and 3.28 p electrons, of which the p orbital along the axis of Vzz holds 1.01 electrons, and the two across it 1.13 each on average. These counts move charge from anions to cations, so they compare only between sites with like neighbours, and to about 0.03 electron. In our tests an imbalance of under 0.2 electron followed the gradient poorly. In a few test crystals an s electron was worth about +3.6 mm/s of shift, and a p electron −0.4."]}, "run_times": {"this_property": ["r²SCAN single point with electric field gradients (3 atoms, 16,250 k-points): 15 s on 16 vCPUs (AMD EPYC).", "r²SCAN single point with electric field gradients (3 atoms, 6,156 k-points): 23 s on 4 vCPUs (AMD EPYC).", "r²SCAN single point (3 atoms, 3,600 k-points): 17 s on 4 vCPUs (AMD EPYC).", "Together these used 6.7 vCPU-minutes."]}}